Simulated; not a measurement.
{"formula": "Sr3Ge2Si2", "space_group": "C2/m", "property": "optical response and colour of a metal", "method": {"name": "r²SCAN", "program": "dft", "known_error": "In our tests on 21 metals, its reflectance near 633 nm missed the measured one by 4 percentage points in the median, but by 19 to 28 in copper, TiN and AuAl₂, and in an earlier test by 38 in VN."}, "notes": ["The spectrum is that of independent particles, without local fields or spin–orbit coupling. The free electrons' damping isn't calculated, but taken as 0.1 eV. The transitions between bands are smeared by 0.1 eV, and their lifetimes, which would smooth peaks and dips, are left out.", "A reflectance is a flat surface's at normal incidence, and the colour is that of its mirror reflection in daylight. They and ε are means over polarisations. The film is free-standing and has that mean ε, and the sunlight is AM1.5G. The sphere is far smaller than the wavelength, and a value for a range is a mean over photon energy. The dip is the lowest clear local minimum from 390 to 750 nm, and its place is only rough.", "The lowest plasmon is taken as the first energy at which ε₁ rises through zero with an ε₂ under 2, or under 5 if that zero is sharp. The strongest peak of energy loss can lie far higher. Over 8 eV ε₁ often grazes zero, so the plasmon can be many eV wide, and another zero could have counted. Its energy hasn't been tested against measurement."], "structure": {"cell": {"a": 11.45, "b": 4.584, "c": 8.022, "beta": 117.55}, "sites": [["Sr", "2a", 0, 0, 0], ["Sr", "4i", 0.1805, 0, 0.633], ["Ge", "4i", 0.4831, 0, 0.6627], ["Si", "4i", 0.302, 0, 0.0685]], "relaxed_in": "r²SCAN", "starting_structure": "a calculated one from the Alexandria database"}, "values": {"unscreened_plasma_energy_of_free_electrons_eV": 2.52, "least_unscreened_plasma_energy_over_polarisations_eV": 1.58, "polarisation_of_plasmon_and_onset": "in the direction in which the crystal conducts best", "lowest_plasmon_eV": 12.53, "interband_onset_eV": null, "reflectance_percent": {"450 nm": 41, "550 nm": 39, "633 nm": 39, "650 nm": 39}, "permittivity_at_633_nm": {"ε1": 6.8, "ε2": 11}, "dip_in_reflectance": {"wavelength_nm": 580, "reflectance_percent": 38}, "interband_ε2": {"0.5 eV": 14, "0.75 eV": 21, "1 eV": 17, "1.25 eV": 12, "1.5 eV": 14, "2 eV": 11, "3 eV": 14, "5 eV": 6.6}, "colour_CIELAB": {"L*": 69, "a*": -1, "b*": -2, "C*": 2}, "sunlight_absorbed_by_an_opaque_piece_percent": 56, "daylight_through_a_10_nm_film_percent": 35, "width_of_hyperbolic_range_eV": 0.0, "absorption_of_a_small_sphere_in_water_um2_per_um3": {"400 to 700 nm": 14, "700 to 1350 nm": 6.6}, "mean_interband_ε2_from_800_to_2500_nm": 16}, "ground_state": {"method": "r²SCAN", "program": "dft", "energy_above_hull_meV_per_atom": 40, "magnetic_order": "none"}, "notes_on_the_results": {"notes": ["The free electrons' plasma energy is 2.52 eV (3.0 along b, 2.8 at 47° from c and 1.6 at 20° from a). The plasmon is given for light polarised in the direction in which the crystal conducts best. That polarisation's ε₁ first rises through zero at 0.53 eV, but with an ε₂ of 35 that is too damped to count as a plasmon. The lowest zero that is sharp, or has little loss, is the plasmon at 12.53 eV.", "Up to 8 eV, the mean ε₂ of the transitions between bands has local peaks of 22 at 0.8 eV and 14 at 3.0 eV. For light polarised in the direction in which the crystal conducts best, the ε₂ of the transitions between bands is already over 1 at 0.3 eV, the lowest energy that is looked at, so no onset is given. A clear window, in which it stays under 1 just above the plasmon, is looked for only where the plasmon lies under 5 eV.", "At 633 nm, by axis, ε is 3.3 + 7.9i along b, 4.1 + 17i at 40° from c and 13 + 9.4i at 12° from a. Depending on the polarisation, the reflectance runs from 32 to 47%, a contrast of 15 points.", "The absorption of a small sphere of it in water has no strong, clear peak between 0.5 and 5 eV, but rises to 73 μm² per μm³ by 5 eV. The sphere's plasmon needs ε₁ near −3.5 and a small ε₂.", "From 3.06 eV to 5.42 eV, ε₁ is negative for one polarisation and positive for another, and that is the widest of several such stretches. But to count as hyperbolic it has to be larger in size than ε₂ in both, and no such range is 0.05 eV wide. Within that stretch it comes nearest at 4.92 eV, where ε is −4.2 + 6.1i at 51° from c and 1.6 + 6.7i at 24° from a."]}, "run_times": {"this_property": ["r²SCAN single point with independent-particle optics (7 atoms, 360 k-points, 180-point k-mesh for the optics, 101 bands, k·p interpolation between the k-points): 97 s on 4 vCPUs (Intel Xeon)."]}}